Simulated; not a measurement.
{"formula": "BaAu2SnS4", "space_group": "C222_1", "property": "point defect", "of": {"defect": "F on S's site", "site": ["S", "8c", 0.2152, 0.3222, 0.0055]}, "method": {"name": "r²SCAN+rVV10 supercell at one k-point, searched from several starting structures in PBEsol, corrected for its size, and set against HSE06's band edges", "program": "VASP 6.6.1, with our DFT code for the band edges and the permittivity, and pydefect 0.10.1 for the correction", "known_error": "Twenty donors' levels were 0.15 eV from measured ones on average, but the seven deeper than 0.1 eV were 0.4 off and the worst 1.4; formation energies were 0.5 eV off for Schottky and Frenkel pairs, nearly all in halides, and a like calculation of neutral oxygen vacancies was 0.8 eV off."}, "notes": ["Charges from +1 to −1 were calculated, in a supercell of 48 atoms whose images lie 11.0 Å apart. There, at one mean-value k-point, away from Γ, VASP relaxed 13 defect structures with PBEsol, and then, with r²SCAN+rVV10, the best at each charge that the defect held. A relaxation stops, often at its first step in the second functional, once it is predicted to gain under 4 meV more in the first or 8 meV in the second, and that gain is counted. One that runs out of steps may have up to 50 meV left. The size correction (after Kumagai and Oba) uses a static permittivity of 9.9 to 13.0 by axis. Of two sites it is on the one that is lowest at a charge of +1, by 0.06 eV in PBEsol. Its other charges were started only there, and on another site its levels may differ.", "F₂ is taken as no richer than at 1000 K and 1 bar, and all else is at 0 K.", "Only the nearest neighbours are listed, so longer bonds may be left out."], "caution": "The crystal's structure or ground state is in some doubt; see the notes after the results.", "values": {"host_band_gap_eV": 1.48, "stable_charges": [1, -1], "further_charges_may_be_stable": true, "transition_levels": [{"charges": "+1/-1", "above_valence_band_eV": 0.52, "below_conduction_band_eV": 0.96}], "formation_energy_with_fermi_level_at_valence_band_top_eV": {"+1": 1.93, "0": 2.52, "-1": 2.97}, "formation_energy_with_fermi_level_in_mid_gap_eV": 2.23, "growth_for_these_energies": {"favours_the_defect": "most", "chemical_potentials_from_elements_at_0_K_eV": {"F": -3.9, "S": -0.18}, "in_equilibrium_with": ["elemental Au", "solid AuS from our own calculations", "solid SnS₂ from the Materials Project", "solid Ba₂SnS₃F₂ from the Materials Project"]}, "capture_of_a_carrier": {"charge_before": 1, "captures": "electron", "zero_phonon_line_eV": 0.89, "relaxation_energy_eV": 0.78, "mean_phonon_energy_meV": 14, "huang_rhys_factor": 56.5, "classical_barrier_to_nonradiative_capture_eV": 0.0, "emission_peak_if_radiative_eV": null, "emission_width_at_300_K_eV": null}}, "structure": {"cell": {"a": 6.709, "b": 10.991, "c": 10.955}, "sites": [["Ba", "4b", 0, 0.2201, 0.25], ["Au", "8c", 0.003, 0.0932, 0.5971], ["Sn", "4a", 0.499, 0, 0], ["S", "8c", 0.2152, 0.3222, 0.0055], ["S", "8c", 0.2137, 0.4885, 0.3202]], "relaxed_in": "r²SCAN+rVV10", "starting_structure": "a calculated one from the Open Quantum Materials Database"}, "ground_state": {"method": "r²SCAN+rVV10", "program": "our DFT code", "energy_above_hull_meV_per_atom": 0, "magnetic_order": "none"}, "notes_on_the_results": {"notes": ["Aligned by the mean electrostatic potential, HSE06's valence-band top lies 0.28 eV below r²SCAN+rVV10's, and its conduction-band bottom 0.22 eV above r²SCAN+rVV10's, whose gap is 0.98 eV with the supercell's settings. These values leave out spin–orbit coupling, which narrows the ground state's gap by 0.08 eV. Unless it is said below, a deep level stays put while those edges move, so its depth changes by that edge's shift.", "The level (+1/−1) takes more than one electron at once, but there the charge 0 lies 0.07 eV higher, so near that a negative U isn't shown.", "At a charge of +1, it has 1 Sn at 2.11 Å, 1 Au at 2.29 Å and 1 Ba at 2.97 Å, where S had 2 Au at 2.33 to 3.12 Å, 1 Sn at 2.43 Å and 1 Ba at 3.24 Å (of which 1 Au is now 3.47 Å away), and lies 0.7 Å off the site. At a charge of −1, it has 1 Sn at 2.20 Å, 1 Ba at 2.59 Å and 2 Au at 2.63 to 3.20 Å, where S had 2 Au at 2.33 to 3.12 Å, 1 Sn at 2.43 Å and 1 Ba at 3.24 Å (of which 1 Sn is now 3.86 Å away), and lies 1.9 Å off the site.", "At a charge of +1 the defect can capture an electron from the conduction-band bottom, which frees 0.89 eV. The atoms then move, by 9.0 amu^½ Å in mass-weighted distance, and give 0.78 eV to phonons, so the emission peaks at 0.11 eV. Of that relaxation, 0.09 eV is the correction for the cell's size, mostly for the ions' polarisation beyond it. The motion and its forces are only those within the cell. By the forces that set off that motion, the phonons' mean energy is 14 meV, and so the Huang–Rhys factor is 56. That makes the band 0.24 eV wide at half its height in the cold, and 0.48 eV at 300 K. The two states' parabolas cross 0.00 eV up, which is the classical barrier to capture without light. Any error in HSE06's gap passes into these energies. This capture is at the level (+1/0), 0.59 eV above the valence-band top and 0.89 eV below the conduction-band bottom. That isn't among the levels above, since the state at a charge of 0 misses being stable by 0.07 eV where it comes nearest. In that state, with one unpaired electron and 51% of the atoms' spin on one Sn and one S, it has 1 Au at 2.16 Å, 1 Sn at 2.41 Å and 1 Ba at 2.67 Å, where S had 2 Au at 2.33 to 3.12 Å, 1 Sn at 2.43 Å and 1 Ba at 3.24 Å (of which 1 Au is now 3.45 Å away), and lies 0.8 Å off the site. Stiff modes rule the phonons' mean energy, so the Huang–Rhys factor is a lower bound. By these energies so much of what the capture frees goes to phonons that it would hardly give light, so its peak and width are only for information. In our tests in GaN, this method's emission peaks were 0.15 to 0.9 eV too low.", "The remaining notes are on the crystal's structure and ground state.", "At its size, the gap in r²SCAN+rVV10 is typically 20 to 40% too narrow, by our tests, and can be under half the real one."]}, "run_times": {"this_property": ["Our DFT code, r²SCAN single point, 2 runs (16 atoms): 16 s (32 k-points) and 35 s (108 k-points) on 4 vCPUs (AMD EPYC).", "Our DFT code, r²SCAN single point with band energies (16 atoms, 32 k-points, bands at 54 k-points): 18 s on 16 vCPUs (AMD EPYC).", "Our DFT code, r²SCAN single point with band energies, 2 runs (16 atoms): 30 s (63 k-points, bands at 4 k-points) and 47 s (32 k-points, bands at 8 k-points) on 4 vCPUs.", "Our DFT code, HSE06 single point with band energies (16 atoms, 63 k-points, bands at 1 k-point): 1.9 min on 32 vCPUs (AMD EPYC).", "Our DFT code, r²SCAN DFPT Γ-point phonons, permittivity and Born charges with their ground state (16 atoms, 75 k-points, further k-points of its own for the field's response): 2.8 min on 16 vCPUs (AMD EPYC).", "pydefect, finite-size charge corrections, 13 runs: 2 to 4 s each on 4 vCPUs, summing to 34 s.", "Its runs, timed or not, include those on the perfect crystal, and any on an element, but not those behind its hull of competing phases."]}}